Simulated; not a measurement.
{"formula": "NaCuF4", "space_group": "Cmc2_1", "property": "relaxed structure and formation energy", "method": {"name": "r²SCAN", "program": "dft", "known_error": "On oxides and halides in our tests, it missed measured formation enthalpies by 0.07 eV per atom and volumes by 1% on average. Its competing phases and elements may have used any of our builds. Put on one zero, their energies agreed within 0.13 meV per atom in nine of ten, but about one magnetic run in fifty ended in another state."}, "notes": ["The hull is built from a list of measured and predicted phases of these elements, in the same method. Most of those were relaxed by a learned potential and then loosely by DFT, which in a few left the potential's cell as it was.", "In our tests the cohesive energies of 22 transition metals missed by 0.4 eV per atom on average, and a compound carries its elements' errors in proportion.", "A label such as F1 counts that element's sites, in the structure's order.", "The formation energy is relative to bcc Na, fcc Cu and F₂ molecules.", "Its gap is called direct or indirect in the zone of the magnetic cell, which is twice as large as the crystal's primitive cell and folds its bands.", "r²SCAN can choose the wrong magnetic order, or give one to a crystal that really has none."], "caution": "Some of these results are doubtful; see the notes after them.", "values": {"formation_energy_eV_per_atom": -2.153, "energy_above_hull_meV_per_atom": 0, "cohesive_energy_eV_per_atom": 3.57, "band_gap_eV": 1.59, "gap_is_direct": true, "least_direct_gap_eV": 1.59, "density_g_per_cm3": 3.66, "volume_Å3_per_atom": 12.3, "magnetic_order": "antiferromagnetic", "kind_of_order_is_decided_in_this_method": true, "net_moment_μB_per_formula_unit": 0.0, "dimensions_of_bonding": 3, "is_polar": true, "nearest_neighbours_Å": {"Cu–F": 1.84, "Na–F": 2.28}, "neighbours": {"Na": "7 F (5 at 2.28 to 2.35 and 2 at 2.68 to 2.77 Å) [3 more F at 3.14 to 3.23 Å]", "Cu": "6 F at 1.84 to 1.91 Å [CuF₆ octahedron, angles 86 to 93°]", "F1": "2 Cu at 1.88 Å (177° apart) and 1 Na at 2.77 Å", "F2": "1 Cu at 1.86 Å and 3 Na (1 at 2.28 and 2 at 2.33 Å)", "F3": "1 Cu at 1.84 Å and 3 Na (2 at 2.35 and 1 at 2.68 Å)", "F4": "2 Cu at 1.89 and 1.91 Å (153° apart)"}, "shortest_distances_of_other_pairs_Å": {"Na–Cu": 3.38, "Cu–Cu": 3.7, "Na–Na": 3.76}, "lowest_mixture_of_other_formulas": [{"formula": "Na3CuF6", "space_group": "P2_1/c", "share_of_atoms": 0.556, "formation_energy_eV_per_atom": -2.532, "structure_is_from": "the Materials Project"}, {"formula": "CuF3", "space_group": "R-3c", "share_of_atoms": 0.444, "formation_energy_eV_per_atom": -1.662, "structure_is_from": "our own calculations"}], "energy_above_that_mixture_meV_per_atom": -8}, "structure": {"cell": {"a": 3.764, "b": 14.806, "c": 5.297}, "sites": [["Na", "4a", 0, 0.1823, 0], ["Cu", "4a", 0, 0.413, 0.0413], ["F", "4a", 0, 0.0875, 0.5501], ["F", "4a", 0, 0.3099, 0.2411], ["F", "4a", 0, 0.3414, 0.7569], ["F", "4a", 0, 0.4791, 0.351]], "relaxed_in": "r²SCAN", "before_relaxation": {"source": "a calculated one from the Alexandria database", "space_group": "Cmc2_1", "cell": {"a": 3.838, "b": 15.07, "c": 5.372}, "sites": [["Na", "4a", 0, 0.1826, 0], ["Cu", "4a", 0, 0.413, 0.0383], ["F", "4a", 0, 0.0883, 0.5442], ["F", "4a", 0, 0.3105, 0.242], ["F", "4a", 0, 0.3408, 0.7542], ["F", "4a", 0, 0.4804, 0.3414]]}}, "notes_on_the_results": {"notes": ["DFT reaches this structure both by itself and after a learned potential has taken the relaxation's first steps. No distortion of lower symmetry was looked for, except any that an order of spins or orbitals brings, so the crystal may be unstable against one.", "Through its 7 F, Na shares edges with 6 Na and 3 Cu, and corners with 2 Cu. Through its 6 F, Cu shares edges with 3 Na, and corners with 2 Na and 4 Cu (Cu–F–Cu 153 to 177°).", "Another structure of this formula, one built by analogy with a form of NaAgF₄, in space group I4/mcm, lies 28 meV per atom above the crystal.", "The relaxed crystal is itself among the listed phases, one from our own calculations.", "Without a U, the gap in r²SCAN of a compound with moments on an open d shell can be several times too narrow."]}, "run_times": {"relaxation_and_ground_state": ["The learned potential PET-MAD, first guess at the structure, which DFT may not use (12 atoms): 15 s on 4 vCPUs (AMD EPYC).", "r²SCAN single point, 12 runs: from 13 s (12 atoms, 120 k-points, light settings) to 81 s (24 atoms, 60 k-points, spin-polarised, light settings) on 4 vCPUs (Intel Xeon), summing to 6.8 min.", "r²SCAN single point, 5 runs (24 atoms, spin-polarised): from 12 s (80 k-points, light settings) to 37 s (72 k-points, light settings) on 16 vCPUs, summing to 2.1 min.", "r²SCAN relaxation, 3 runs (spin-polarised): from 21 s (24 atoms, 32 k-points, 6 steps) to 37 s (12 atoms, 135 k-points, 5 steps) on 16 vCPUs (Intel Xeon), summing to 94 s.", "r²SCAN single point with band energies, 3 runs (24 atoms, 128 k-points, spin-polarised): from 32 s (bands at 25 k-points) to 74 s (bands at 97 k-points) on 16 vCPUs (Intel Xeon), summing to 2.4 min.", "Together these used 2.1 vCPU-hours."]}}